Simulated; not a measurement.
{"film": "amorphous In–Ga oxide (In:Ga = 1:2)", "defect": "an oxygen vacancy", "method": "Plane-wave PAW DFT in VASP 6.6.1, with the potentials In_d, Ga_d_GW, Zn, O and H, at 450 eV, in a periodic amorphous cell of about 72 metal atoms, made self-consistent at the one k-point (¼, ¼, ¼). Each run begins with a rough one in PBEsol, which in a charged cell gives a BRMIX warning, as it starts from neutral atoms. Every run is a single point at a structure that r²SCAN relaxed in our DFT code, in a cell that a learned potential had quenched. A defect's structure is a minimum from a search about one site. It needn't be the lowest there, nor its charge the stable one. The cell has one defect for about 100 O, and a uniform background cancels any charge. Its O are matched to the perfect film's by the least movement, which also names any vacant site, and a distance from the defect is from the nearest of that site and its H. The O K edge is the absorption of X-rays by one O's 1s electron, in the dipole approximation, as the mean of three polarisations. The cell is made self-consistent, without spin, with a whole 1s electron or half of one taken from that O and from the cell, in the meta-GGA r²SCAN or LAK. With that density held, the empty levels are found at four special k-points. A line's energy is its level, plus the cost in total energy of the whole hole in the same functional, plus one constant for each method, which puts crystalline ZnO's highest peak at 537.6 eV, the median of seven published spectra, which span 1.1 eV. Lines are Gaussians, 1 eV wide at half height, and there are no vibrations or excitations of a second electron. Everything is for 528 to 548 eV. The edge is where the cross-section first reaches 0.25 Mb, the mean energy is weighted by it, and a peak is a maximum that stands out by 3% of the highest. An initial-state shift is the depth of r²SCAN's 1s level with no hole, less the mean in the perfect cell. For that, the levels of the half of the atoms that lie furthest from the defect are aligned with the perfect cell's. The O is the hydroxyl's, or at a vacancy the one within 4 Å whose level the vacancy changes most, up or down. It's compared with the O at the same site of the perfect film. A film's spectrum would be the mean over all its O. The initial-state shifts aren't corrected for the charged defect's periodic images or background. In, Ga and Zn count as bonded to O within 2.65, 2.35 and 2.5 Å, and to H within 2.45, 2.2 and 2.25, and H to O within 1.3.", "film's_making": "The film is modelled by 8 cubic, periodic and stoichiometric cells of 180 atoms, with no surface and no hydrogen of their own. A learned potential cooled each from a melt, at 10 K/ps from 1,900 to 700 K, at no pressure. r²SCAN relaxed the cells to zero pressure, though a cube keeps a shear stress of about 1 GPa, and aged them: it put a vacancy (neutral, and +2) or a proton at each O, or a hydride beside each metal atom, relaxed, undid that and relaxed again, and kept any form that was over 0.04 eV lower with no O–O or metal–metal bond. A wider search can still find lower ones. A sputtered or ALD film isn't made so, and its structure may differ.", "known_errors": "At three sites in r²SCAN with a whole hole, a 3×3×3 mesh in place of the four k-points changed the cross-section by 1% on average, and moved the edge and peaks by at most 0.1 eV, though a faint peak can come or go. No larger cell was tried, and no second code has repeated a spectrum.", "lab_check": "Six measured peaks of crystalline β-Ga₂O₃, In₂O₃ and Mg(OH)₂ were compared with our nearest ones. On the scale that we had fixed beforehand, from the highest peaks of ZnO and MgO, r²SCAN's with a whole hole were 1.0 eV off on average, or 30% of the peaks' spacing, which misses our bar of 15%. That matched different peaks of MgO, so after seeing the spectra we set the scale here on ZnO alone. On it the miss is 0.5 eV (15%) with a whole hole in either functional, which is no fresh test. Half a hole does as well on the oxides, but gives no separate first peak in the hydroxide. The heights weren't checked, and we found no measured spectrum of a film like these or of a defect.", "series": "O K edges: oxygen vacancies in amorphous In–Ga oxide (In:Ga = 1:2)", "cell": {"name": "cell 1, site 135, from a later search", "atoms_with_no_defect": "In24 Ga48 O108", "side_Å": 13.02, "film's_density_g/cm³": 5.82}, "charge": "+2", "metals_about_the_vacant_site_in_the_perfect_film": "InGa2", "atoms_within_4_Å_of_the_defect_or_described_below,_by_their_numbers_in_this_cell,_xyz_in_Å": "the vacant site: 0.00 0.00 0.00; O 142: 0.29 0.59 1.69; Ga 51: 0.72 0.43 -1.90; O 123: -0.83 -0.58 -1.83; In 18: 1.77 -0.72 0.97; Ga 41: -1.46 1.01 1.35; O 152: 2.05 0.58 -0.68; Ga 64: -0.82 -2.29 -0.96; O 134: 0.59 -2.61 0.25; O 101: -2.84 0.40 0.31; O 92: -2.01 -2.29 0.52; O 93: -1.12 2.76 1.10; O 104: 0.69 -1.63 2.84; Ga 43: -0.11 -0.08 3.43; O 116: 0.73 1.98 -2.87; O 121: 3.06 -1.97 -0.38; O 73: -1.89 0.40 3.11; O 158: 1.89 -0.55 -3.12; O 96: 0.68 -2.89 -2.29; Ga 67: -3.56 -1.32 0.69; In 7: -0.53 -3.30 1.98; In 16: -2.62 0.08 -2.93; O 172: 3.11 -0.07 2.46", "O": "atom 134", "is": "the most changed O within 4 Å", "neighbours_(and_how_many_O_each_metal_has)": "Ga at 1.88 Å (5 O), Ga at 2.01 Å (6 O), In at 2.17 Å (6 O), In at 2.34 Å (6 O)", "from_the_defect_Å": 2.69, "in_the_perfect_film": "Ga at 1.85 Å (5 O), Ga at 1.91 Å (6 O), In at 2.07 Å (6 O)", "moved_from_there_Å": 0.4, "initial-state_shift_in_r²SCAN_eV": 0.34, "of_which_the_change_from_the_perfect_film_eV": 0.88, "absorption_in_the_perfect_film": {"cross-section_in_Mb_at_every_0.5_eV_from_528_eV": {"r²SCAN, whole hole": "0.00 0.00 0.00 0.00 0.00 0.01 0.04 0.10 0.20 0.34 0.56 0.80 0.80 0.76 0.78 0.66 0.57 0.56 0.57 0.65 0.78 0.86 0.87 0.84 0.85 0.88 0.83 0.70 0.58 0.51 0.46 0.40 0.36 0.38 0.40 0.36 0.35 0.35 0.34 0.33 0.31", "r²SCAN, half a hole": "0.00 0.00 0.00 0.00 0.01 0.03 0.07 0.13 0.21 0.32 0.53 0.72 0.71 0.76 0.83 0.71 0.61 0.57 0.59 0.69 0.80 0.89 0.93 0.95 1.02 1.02 0.95 0.93 0.88 0.78 0.66 0.52 0.47 0.50 0.47 0.45 0.45 0.43 0.41 0.39 0.36", "LAK, whole hole": "0.00 0.00 0.00 0.00 0.00 0.01 0.04 0.10 0.20 0.33 0.56 0.79 0.77 0.74 0.77 0.65 0.57 0.56 0.56 0.63 0.75 0.83 0.84 0.82 0.80 0.83 0.77 0.67 0.56 0.49 0.44 0.40 0.36 0.38 0.40 0.36 0.35 0.34 0.33 0.32 0.30"}, "peaks_in_eV_(and_Mb)": {"r²SCAN, whole hole": "533.7 (0.83), 534.8 (0.79), 538.8 (0.87), 540.5 (0.88), 544.8 (0.40)", "r²SCAN, half a hole": "534.9 (0.83), 540.2 (1.04), 544.5 (0.50)", "LAK, whole hole": "533.7 (0.81), 534.9 (0.77), 538.8 (0.85), 540.4 (0.83), 544.9 (0.40)"}, "edge_eV": {"r²SCAN, whole hole": 532.21, "r²SCAN, half a hole": 532.23, "LAK, whole hole": 532.22}, "mean_energy_eV": {"r²SCAN, whole hole": 539.11, "r²SCAN, half a hole": 539.51, "LAK, whole hole": 539.1}}, "absorption_with_the_defect": {"cross-section_in_Mb_at_every_0.5_eV_from_528_eV": {"r²SCAN, whole hole": "0.00 0.00 0.00 0.00 0.00 0.00 0.01 0.05 0.17 0.36 0.57 0.82 1.00 1.11 1.11 0.93 0.76 0.71 0.64 0.59 0.58 0.61 0.63 0.62 0.61 0.57 0.61 0.66 0.62 0.52 0.44 0.42 0.40 0.38 0.36 0.33 0.31 0.32 0.34 0.32 0.31", "r²SCAN, half a hole": "0.00 0.00 0.00 0.00 0.00 0.01 0.04 0.11 0.22 0.34 0.52 0.77 0.93 0.99 1.11 1.09 0.98 0.86 0.75 0.71 0.72 0.75 0.78 0.79 0.70 0.68 0.72 0.76 0.76 0.69 0.61 0.54 0.50 0.47 0.43 0.39 0.40 0.41 0.39 0.36 0.36", "LAK, whole hole": "0.00 0.00 0.00 0.00 0.00 0.00 0.02 0.06 0.18 0.36 0.56 0.81 0.98 1.10 1.11 0.91 0.72 0.67 0.62 0.57 0.55 0.58 0.60 0.59 0.57 0.53 0.56 0.61 0.61 0.52 0.43 0.42 0.40 0.38 0.37 0.34 0.31 0.32 0.34 0.32 0.31"}, "peaks_in_eV_(and_Mb)": {"r²SCAN, whole hole": "534.7 (1.13), 538.9 (0.63), 541.6 (0.66)", "r²SCAN, half a hole": "535.2 (1.13), 539.3 (0.80), 541.7 (0.77)", "LAK, whole hole": "534.8 (1.14), 538.9 (0.60), 541.7 (0.62)"}, "edge_eV": {"r²SCAN, whole hole": 532.23, "r²SCAN, half a hole": 532.12, "LAK, whole hole": 532.21}, "mean_energy_eV": {"r²SCAN, whole hole": 538.75, "r²SCAN, half a hole": 539.02, "LAK, whole hole": 538.74}}, "change_from_the_perfect_film_eV": {"edge": {"r²SCAN, whole hole": 0.03, "r²SCAN, half a hole": -0.11, "LAK, whole hole": -0.02}, "mean energy": {"r²SCAN, whole hole": -0.37, "r²SCAN, half a hole": -0.49, "LAK, whole hole": -0.36}}, "run_times": ["r²SCAN ground state, with core levels and field gradients, in VASP, 2 runs (179 to 180 atoms): 471 to 533 s each on 16 vCPUs (AMD EPYC, Intel Xeon).", "r²SCAN single point with a core hole, and its absorption at that density, in VASP, 2 runs (179 to 180 atoms): 2,293 to 4,816 s each on 16 vCPUs (Intel Xeon).", "r²SCAN single point with half a core hole, and its absorption at that density, in VASP, 2 runs (179 to 180 atoms): 2,677 to 3,102 s each on 16 vCPUs (AMD EPYC).", "LAK single point with a core hole, and its absorption at that density, in VASP, 2 runs (179 to 180 atoms): 2,228 to 3,401 s each on 16 vCPUs (AMD EPYC, Intel Xeon).", "LAK ground state, with core levels and field gradients, in VASP, 2 runs (179 to 180 atoms): 874 to 932 s each on 16 vCPUs (AMD EPYC, Intel Xeon)."]}